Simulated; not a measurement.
{"formula": "Sc2Co3Sn", "space_group": "P6_3/mmc", "property": "orbital make-up of the electronic states", "method": {"name": "r²SCAN, with Löwdin's projections of the states", "program": "our DFT code", "known_error": "In our tests on 61 crystals, our DFT code and VASP agreed within 0.05 eV on a centre and 1 point on a share nine times in ten, but another choice of orbitals often changes a share by 10 to 60% of itself, and typically moves a centre by 0.1 eV, or by 0.3 for an early metal's d and 0.7 for a metal's p."}, "notes": ["Our DFT code projects the states on free atoms' orbitals, made orthogonal by Löwdin's method, and our own script averages over energy, so counts and shares are approximate.", "A shell's centre is the mean energy of the middle 80% of its filled states, over all its element's atoms, and its marks are the means around their 10% and 90% points. Its count includes its share of the bonds, so a formally empty shell has one too.", "Energies are from the Fermi level, and states are counted down to −12 eV, or −17 for Sc 3d, Sn 5s and Sn 5p. A shell may have gaps between its marks, so its centre is a mean and needn't be a level. Weight in a distant band can pull a mark far out, and the centre too.", "Densities of states are of both spins, and are converged to about 5%, except beside narrow peaks and in dips. Those at the Fermi level are averaged over about 0.1 eV, so beside a steep edge they take in its tail.", "The rest of the states lies in shells that aren't named, such as most elements' outer s, or in no orbital, as between the atoms. Most metals' empty p shells aren't projected on, so their neighbours' counts and shares take in part of that weight.", "The d shell of Sc is wide enough to take in part of the neighbours' states, so its weight in the filled states and at the Fermi level can be too high.", "These states are calculated without spin–orbit coupling, which would split Sn 5p.", "The remaining notes are on the crystal's structure and ground state.", "r²SCAN puts the magnetic metals Cr, Fe and Co too low in energy beside many of their compounds, so one that has been made can seem unstable, most of all where that element is among its competing phases.", "r²SCAN can give a metal moments that are too large, or that the real one lacks, and can choose the wrong order."], "structure": {"cell": {"a": 5.09, "c": 8.49}, "sites": [["Sc", "4f", "1/3", "2/3", 0.0741], ["Co", "6h", 0.8207, 0.6414, 0.25], ["Sn", "2a", 0, 0, 0]], "relaxed_in": "r²SCAN", "starting_structure": "a guess, made by putting other elements into another crystal's structure, and relaxing or resizing it with learned potentials"}, "values": {"filled_shells": {"Sc 3d": {"electrons_per_atom": 1.9, "centre_eV": -2.07, "lower_mark_eV": -4.8, "upper_mark_eV": -0.4}, "Co 3d": {"electrons_per_atom": 7.8, "centre_eV": -2.59, "lower_mark_eV": -4.1, "upper_mark_eV": -1.0}, "Sn 5s": {"electrons_per_atom": 1.4, "centre_eV": -8.56, "lower_mark_eV": -9.7, "upper_mark_eV": -3.9}, "Sn 5p": {"electrons_per_atom": 3.5, "centre_eV": -3.47, "lower_mark_eV": -5.8, "upper_mark_eV": -0.9}}, "states_at_the_fermi_level_per_eV_per_atom": 0.54, "mean_states_per_eV_per_atom_in_ranges_from_the_fermi_level": {"−1.5 to 0 eV": 0.77, "−0.3 to 0 eV": 0.56, "0 to 0.3 eV": 0.62, "0 to 1.5 eV": 1.2}, "shares_at_the_fermi_level_percent": {"Co 3d": 41, "Sc 3d": 36, "Sn 5p": 7, "Sn 5s": 1, "the rest": 15}, "states_at_the_fermi_level_per_eV_per_atom_of_its_element": {"Sc 3d": 0.59, "Co 3d": 0.44, "Sn 5s": 0.018, "Sn 5p": 0.24}}, "ground_state": {"method": "r²SCAN", "program": "our DFT code", "energy_above_hull_meV_per_atom": 41, "magnetic_order": "ferromagnetic"}, "notes_on_the_results": {"notes": ["Within 1.5 eV of the Fermi level the density of states, per eV and atom and averaged over about 0.1 eV, is highest (1.97) at +0.85 eV. It stays above half of that from +0.58 to +1.43 eV. Within 1.5 eV of the Fermi level it is lowest (0.41) at −0.30 eV."]}, "run_times": {"this_property": ["Our DFT code, r²SCAN single point with density of states (12 atoms, 320 k-points, 1,800-point k-mesh for the density of states, spin-polarised): 36 s on 16 vCPUs (AMD EPYC)."]}}